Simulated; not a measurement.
{"formula": "SrZnAsF", "space_group": "P4/nmm", "property": "point defect", "of": {"defect": "interstitial H"}, "method": {"name": "HSE06 supercell at one k-point, with the atoms held where r²SCAN left them after a search in PBEsol, and corrected for its size", "program": "VASP 6.6.1, with our DFT code for the band gap and the permittivities, and pydefect 0.10.1 for the correction", "known_error": "Hydrogen's levels were 0.09 eV from measured ones on average in eight semiconductors."}, "notes": ["Charges from +1 to −1 were calculated, in a supercell of 64 atoms whose images lie 11.6 Å apart. There, at one mean-value k-point, away from Γ, VASP relaxed eleven defect structures with PBEsol, and then, with r²SCAN, the best at each charge that the defect held. A relaxation stops, often at its first step in the second functional, once it is predicted to gain under 4 meV more in the first or 8 meV in the second, and that gain is counted. One that runs out of steps may have up to 50 meV left. The size correction (after Kumagai and Oba) uses a static permittivity of 13.1 to 17.0 by axis.", "Only its likeliest places were calculated, so a lower one may have been missed. Only the nearest neighbours are listed, so longer bonds may be left out."], "values": {"host_band_gap_eV": 1.5, "stable_charges": [1, -1], "transition_levels": [{"charges": "+1/-1", "above_valence_band_eV": 1.03, "below_conduction_band_eV": 0.48}]}, "structure": {"origin_choice": 2, "cell": {"a": 4.099, "c": 9.124}, "sites": [["Sr", "2c", 0.25, 0.25, 0.3468], ["Zn", "2a", 0.75, 0.25, 0], ["As", "2c", 0.25, 0.25, 0.8318], ["F", "2b", 0.75, 0.25, 0.5]], "relaxed_in": "r²SCAN", "starting_structure": "a calculated one from the Materials Project"}, "ground_state": {"method": "r²SCAN", "program": "our DFT code", "energy_above_hull_meV_per_atom": 0, "magnetic_order": "none"}, "notes_on_the_results": {"notes": ["VASP then ran HSE06 on two of the defect's structures and on the perfect cell, with the atoms held. Those are the states that were stable in r²SCAN or might become so, and the hybrid hasn't tested any other charge. The valence-band top is the perfect cell's highest level, moved by r²SCAN's step from its k-point to the true top, and the gap of 1.5 eV is HSE06's by our DFT code.", "As the Fermi level rises through the gap, the defect's charge goes from +1 to −1. (+1/−1) lies 1.03 eV above the valence-band top and 0.48 eV below the conduction-band bottom. It takes more than one electron at once (negative U), and there the charge 0 lies 0.46 eV higher by a hydrogen-like estimate.", "Counting from the valence-band top, the study from r²SCAN's energies, in the same gap, has (+1/−1) at 1.02 eV.", "At a charge of +1, it has 1 As at 1.55 Å. At a charge of −1, it has 4 Zn at 2.06 to 2.19 Å and 1 Sr at 2.21 Å.", "The remaining notes are on the crystal's structure and ground state.", "At its size, the gap in r²SCAN is typically 20 to 40% too narrow, by our tests, and can be under half the real one."]}, "run_times": {"this_property": ["Our DFT code, r²SCAN single point (8 atoms, 64 k-points): 6 s on 4 vCPUs (AMD EPYC).", "Our DFT code, HSE06 single point (8 atoms, 147 k-points): 24 s on 16 vCPUs (AMD EPYC).", "Our DFT code, r²SCAN single point with band energies (8 atoms, 128 k-points, bands at 4 k-points): 12 s on 4 vCPUs (Intel Xeon).", "Our DFT code, r²SCAN DFPT Γ-point phonons, permittivity and Born charges with their ground state (8 atoms, 144 k-points, 1,152-point k-mesh for the density and further k-points of its own for the field's response): 74 s on 16 vCPUs (AMD EPYC).", "pydefect, finite-size charge corrections, 13 runs: 2 s each on 4 vCPUs (Intel Xeon), summing to 26 s.", "Its runs, timed or not, include those on the perfect crystal, and the semilocal search for the defect's structures."]}}